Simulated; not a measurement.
{"formula": "Zn6Ga5Al", "space_group": "C2/m", "property": "plasma frequency and Fermi velocity", "method": {"name": "r²SCAN", "program": "The DFT code and BoltzTraP2 26.3.1", "known_error": "In our tests on 28 metals, its plasma frequencies missed the measured ones by 13% in the median and were mostly too high, most of all in the magnets Fe and FeSn, at 1.7 and 2.6 times the measured."}, "notes": ["BoltzTraP2 interpolated the bands from 6314 irreducible k-points. The sums over the Fermi surface are at 300 K, without spin–orbit coupling. The plasma frequency is Drude's, unscreened. All electrons are taken to have one mean free path λ, which isn't calculated. Correlations that make electrons heavier are left out."], "structure": {"cell": {"a": 5.274, "b": 9.002, "c": 8.276, "beta": 102.46}, "sites": [["Zn", "4i", 0.257, 0, 0.7515], ["Zn", "8j", 0.2472, 0.3362, 0.7499], ["Ga", "2a", 0, 0, 0], ["Ga", "4g", 0, 0.3299, 0], ["Ga", "4h", 0, 0.1665, 0.5], ["Al", "2d", 0, 0.5, 0.5]], "relaxed_in": "r²SCAN", "starting_structure": "a calculated one from the Alexandria database"}, "values": {"plasma_frequency_eV": 9.54, "rms_fermi_velocity_1e5_m_per_s": 14.8, "resistivity_times_mean_free_path_1e-16_ohm_m2": 8.35, "lowest_plasma_frequency_eV": 7.33, "highest_plasma_frequency_eV": 10.48, "resistivity_times_mean_free_path_along_best_axis_1e-16_ohm_m2": 6.98, "resistivity_times_mean_free_path_along_worst_axis_1e-16_ohm_m2": 13.4}, "ground_state": {"method": "r²SCAN", "program": "dft", "energy_above_hull_meV_per_atom": 77, "magnetic_order": "none"}, "notes_on_the_results": {"notes": ["The plasma frequency is 10.48 eV along a, 10.47 along b and 7.33 normal to the ab plane, with a root mean square of 9.54. On their own k-mesh, these sums have 0.25 states per eV and atom at the Fermi level.", "The resistivity times λ is 6.98 × 10⁻¹⁶ Ω m² along b, 7.06 along a and 13.4 normal to the ab plane, with a harmonic mean of 8.35."]}, "run_times": {"this_property": ["r²SCAN single point with band energies, 13 runs (12 atoms, 288 k-points): from 12 s (bands at 320 k-points) to 73 s (bands at 1,579 k-points) on 16 vCPUs, summing to 8.6 min.", "BoltzTraP2, band interpolation and Boltzmann transport, 4 runs (12 atoms): from 13 s (9 bands, 114 irreducible k-points) to 47 s (10 bands, 2,280 irreducible k-points) on 4 vCPUs (AMD EPYC), summing to 1.8 min.", "BoltzTraP2, band interpolation and Boltzmann transport (12 atoms, 10 bands, 6,314 irreducible k-points): 1.8 min on 32 vCPUs (AMD EPYC).", "Together these used 3.4 vCPU-hours."]}}